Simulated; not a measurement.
{"material": "IrSn₂ on InAlP₂(110)", "family": "metallic compounds on III–V and II–VI semiconductors", "design": {"semiconductor": "InAlP2", "face": "(110)", "contact": "IrSn2"}, "name": "IrSn₂ on InAlP₂(110)", "semiconductor": "InAlP2", "semiconductor_face": "(110)", "contact": "IrSn2", "contact_structure": "relaxed from COD 9009019", "contact_space_group": "Fm-3m", "spin": "none, so any magnetic order is left out", "terminating_element": null, "segregated_element": null, "method": "Periodic cells of alternating semiconductor and contact, each with two interfaces and its own orientation of the contact, which takes the strain. The learned potential PET-MAD chose each cell's endings and arrangement. Our DFT code then relaxed all but the semiconductor's middle in r²SCAN (PAW, 480 eV). A barrier joins r²SCAN's Fermi level to the bulk's HSE06 band edges through the electrostatic potential in that middle, with spin–orbit coupling in the valence edge. It and the interface energy are means of the cell's two interfaces. The interface energy is against the bulk semiconductor and the strained contact, whose strain energy is the learned potential's, at the chemical potentials given, which are in the middle of any range that is left free, and against the pure element for any added atoms. That with no reservoir has each cell at the potentials that favour it least, of those that the two crystals allow with the difference between the two mixed elements held as given. A relaxation has settled once its forces are under 0.12 eV/Å and the next step promises under 0.03 eV, or once they are under 0.35 eV/Å and two steps have gained under 0.03 eV.", "check_against_measurements": {"summary": "This method failed its comparison with measurements on such contacts. Against 47 published barriers of cleanly laid contacts on III–V crystals, nearly all pure metals and two on an antimony-covered face, it was 0.30 eV off (root mean square), and 0.19 eV too low on average. The difference between two contacts on one crystal was 0.22 eV off, which is worse than the 0.17 eV of predicting none, though the difference between two semiconductors under one metal did beat that. These compounds, the ordered alloys and interface energies are unchecked. So these values are this method's, and aren't known to be a real contact's.", "properties": {}}, "notes": ["every interface is clean and at 0 K; the search lets the outer 3 to 4 Å of each crystal mix, which for a reactive metal can take up most or all of the contact, as that may be only 11 Å thick", "the search is short and can miss the lowest arrangement, and the barriers have no image lowering or band bending", "the k-mesh is shifted to leave out the zone's centre, so states at a band's very edge aren't sampled; a negative barrier means that the Fermi level lies in the band, and its size is rough", "VASP supplied the band edges' small steps from the k-mesh to the true extrema, and the spin–orbit shift", "the two mixed elements' chemical potentials differ as the energies of formation of InP and AlP do, or as nearly as the contact allows", "InAlP₂ is an ordered crystal, which stands for the alloy with equal parts"], "electron_barrier_eV": 1.2, "hole_barrier_eV": 1.04, "hse06_band_gap_eV": 2.23, "interface_energy_J_per_m2": 0.88, "interface_energy_with_no_reservoir_J_per_m2": 0.93, "values_are": "means over the cells", "cells_without_a_result": 0, "barrier_standard_error_eV": 0.1, "barrier_standard_error_is": "from the 0.14 eV by which such a contact's cells usually scatter", "chemical_potentials_against_the_elements_eV": {"In": -0.36, "Al": -1.1, "P": -0.36, "Ir": -0.57, "Sn": -0.29}, "cells": [{"contact_face": "(111)", "contact_strains_percent": [2.9, 1.1], "area_angstrom2": 91.3, "formula": "Al24In30Ir20P51Sn40", "electron_barrier_eV": 1.24, "hole_barrier_eV": 0.99, "interface_energy_J_per_m2": 0.91, "rough_electron_barriers_at_the_semiconductors_upper_and_lower_faces_from_the_field_in_its_middle_eV": [1.31, 1.18], "k_mesh": [4, 2, 1], "largest_force_eV_per_angstrom": 0.058, "relaxation_settled": true, "thickest_mixed_layer_angstrom": 0.0, "contact_atoms": 60, "contact_atoms_over_3.6_angstrom_from_the_semiconductors": 41, "structure_from_the_learned_potential": {"lattice_angstrom": [[-8.024, 0.0, 0.0], [-4.012, -11.384, 0.0], [3.468, 2.027, 41.195]], "species": ["Sn", "Sn", "Sn", "Sn", "Sn", "Ir", "Ir", "Ir", "Ir", "Ir", "Sn", "Sn", "Sn", "Sn", "Sn", "In", "In", "In", "In", "In", "P", "P", "P", "P", "P", "P", "P", "Al", "Al", "Al", "Al", "In", "In", "In", "In", "P", "P", "P", "P", "Al", "P", "Al", "P", "Al", "P", "Al", "P", "In", "In", "In", "In", "P", "P", "P", "P", "Al", "P", "Al", "P", "Al", "P", "Al", "P", "In", "In", "In", "In", "P", "P", "P", "P", "Al", "P", "Al", "P", "Al", "P", "Al", "P", "In", "In", "In", "In", "P", "P", "P", "P", "Al", "P", "Al", "P", "Al", "P", "Al", "P", "P", "P", "P", "P", "In", "In", "In", "In", "Al", "Al", "Al", "Al", "P", "P", "P", "P", "P", "P", "P", "In", "P", "In", "In", "In", "In", "Sn", "Sn", "Sn", "Sn", "Sn", "Ir", "Ir", "Ir", "Ir", "Ir", "Sn", "Sn", "Sn", "Sn", "Sn", "Sn", "Sn", "Sn", "Sn", "Sn", "Ir", "Ir", "Ir", "Ir", "Ir", "Sn", "Sn", "Sn", "Sn", "Sn", "Sn", "Sn", "Sn", "Sn", "Sn", "Ir", "Ir", "Ir", "Ir", "Ir", "Sn", "Sn", "Sn", "Sn", "Sn"], "cartesian_positions_angstrom": [[-2.942, -5.365, -16.037], [-7.041, -7.695, -15.999], [-10.996, -10.013, -15.994], [-7.002, -3.07, -15.966], [-2.896, -0.822, -15.935], [-5.68, -5.34, -15.184], [-9.704, -7.753, -15.154], [-5.594, -0.856, -15.106], [-1.583, -3.16, -14.986], [-5.67, -9.858, -14.924], [-4.278, -7.568, -14.462], [-4.241, -3.109, -14.337], [-8.358, -10.011, -14.234], [-8.308, -5.553, -14.252], [-8.276, -0.742, -14.154], [-5.55, -5.081, -12.52], [-6.076, -8.956, -12.318], [-1.594, -3.27, -12.312], [-9.86, -8.28, -12.271], [-5.176, -1.188, -12.297], [-7.769, -6.863, -11.928], [-7.771, -1.51, -11.754], [-4.117, -7.213, -11.722], [-10.069, -9.966, -10.186], [-6.113, -10.209, -10.112], [-1.973, -4.452, -10.078], [-5.926, -4.416, -10.04], [-8.031, 0.035, -10.024], [-4.146, -0.032, -10.031], [-7.927, -5.691, -9.903], [-3.983, -5.767, -9.842], [-6.037, -8.61, -8.096], [-1.991, -2.844, -8.075], [-10.018, -8.578, -8.062], [-6.007, -2.812, -8.041], [-8.016, -1.271, -8.021], [-4.008, -1.289, -8.021], [-8.017, -7.029, -7.97], [-4.009, -7.079, -7.914], [-8.024, -5.692, -6.018], [-10.03, -10.09, -6.018], [-4.012, -5.692, -6.018], [-6.018, -10.09, -6.018], [-4.012, 0.0, -6.018], [-6.018, -4.398, -6.018], [-8.024, 0.0, -6.018], [-2.006, -4.398, -6.018], [-10.03, -8.538, -4.012], [-6.018, -8.538, -4.012], [-6.018, -2.846, -4.012], [-2.006, -2.846, -4.012], [-8.024, -6.986, -4.012], [-4.012, -6.986, -4.012], [-4.012, -1.294, -4.012], [-8.024, -1.294, -4.012], [-8.024, -5.692, -2.006], [-10.03, -10.09, -2.006], [-4.012, -5.692, -2.006], [-6.018, -10.09, -2.006], [-4.012, 0.0, -2.006], [-6.018, -4.398, -2.006], [-8.024, 0.0, -2.006], [-2.006, -4.398, -2.006], [-10.03, -8.538, 0.0], [-6.018, -8.538, 0.0], [-6.018, -2.846, 0.0], [-2.006, -2.846, 0.0], [-8.024, -6.986, 0.0], [-4.012, -6.986, 0.0], [-4.012, -1.294, 0.0], [-8.024, -1.294, 0.0], [-8.024, -5.692, 2.006], [-10.03, -10.09, 2.006], [-4.012, -5.692, 2.006], [-6.018, -10.09, 2.006], [-4.012, 0.0, 2.006], [-6.018, -4.398, 2.006], [-8.024, 0.0, 2.006], [-2.006, -4.398, 2.006], [-10.03, -8.538, 4.012], [-6.018, -8.538, 4.012], [-6.018, -2.846, 4.012], [-2.006, -2.846, 4.012], [-8.024, -6.986, 4.012], [-4.012, -6.986, 4.012], [-4.012, -1.294, 4.012], [-8.024, -1.294, 4.012], [-8.024, -5.692, 6.018], [-10.03, -10.09, 6.018], [-4.012, -5.692, 6.018], [-6.018, -10.09, 6.018], [-4.012, 0.0, 6.018], [-6.018, -4.398, 6.018], [-8.024, 0.0, 6.018], [-2.006, -4.398, 6.018], [-8.055, -7.045, 7.93], [-8.025, -1.32, 7.974], [-3.997, -7.002, 8.004], [-4.009, -1.288, 8.034], [-6.011, -2.836, 8.007], [-6.02, -8.533, 8.057], [-10.045, -8.608, 8.112], [-2.01, -2.888, 8.119], [-8.045, -5.831, 9.934], [-8.007, 0.028, 9.92], [-3.996, -5.714, 10.002], [-4.056, 0.048, 10.029], [-6.009, -10.126, 10.034], [-6.052, -4.463, 9.994], [-1.966, -4.462, 10.167], [-10.058, -10.009, 10.239], [-7.955, -7.344, 11.762], [-3.978, -1.469, 11.843], [-8.205, -1.249, 11.846], [-6.157, -2.674, 11.874], [-4.187, -6.923, 12.032], [-5.92, -9.069, 12.351], [-1.998, -3.07, 12.373], [-10.174, -8.506, 12.613], [-6.407, -5.63, 12.829], [-11.63, -10.917, 13.771], [-3.554, -0.94, 14.347], [-3.43, -5.704, 14.394], [-7.413, -3.364, 14.548], [-7.435, -7.9, 14.781], [-6.021, -10.15, 14.96], [-2.112, -3.366, 15.089], [-9.997, -7.798, 15.374], [-6.132, -1.162, 15.414], [-6.044, -5.676, 15.481], [-4.593, -8.063, 16.074], [-9.032, -10.215, 16.137], [-0.834, -1.061, 16.091], [-4.706, -3.371, 16.16], [-8.775, -5.531, 16.224], [-6.163, -1.124, 18.084], [-6.211, -10.188, 17.81], [-10.149, -7.896, 18.084], [-6.119, -5.685, 18.12], [-2.146, -3.343, 17.949], [-4.785, -3.366, 18.896], [-0.826, -1.073, 18.817], [-8.828, -10.209, 18.864], [-4.808, -7.978, 18.849], [-8.822, -5.629, 18.911], [-11.519, -10.217, 19.752], [-7.461, -7.961, 19.763], [-3.464, -5.646, 19.771], [-7.495, -3.365, 19.754], [-3.448, -1.065, 19.746], [-4.834, -3.356, 21.616], [-0.811, -1.083, 21.588], [-8.861, -10.202, 21.608], [-4.818, -7.944, 21.607], [-8.851, -5.664, 21.629], [-3.498, -5.664, 22.492], [-7.494, -3.352, 22.47], [-3.492, -1.081, 22.483], [-11.492, -10.204, 22.525], [-7.511, -7.948, 22.49], [-6.138, -1.08, 23.404], [-6.142, -10.219, 23.352], [-10.168, -7.924, 23.44], [-6.176, -5.66, 23.314], [-2.161, -3.368, 23.315]]}, "structure_relaxed_in_r2scan": {"lattice_angstrom": [[-8.024, 0.0, 0.0], [-4.012, -11.384, 0.0], [3.487, 2.007, 41.217]], "species": ["Sn", "Sn", "Sn", "Sn", "Sn", "Ir", "Ir", "Ir", "Ir", "Ir", "Sn", "Sn", "Sn", "Sn", "Sn", "In", "In", "In", "In", "In", "P", "P", "P", "P", "P", "P", "P", "Al", "Al", "Al", "Al", "In", "In", "In", "In", "P", "P", "P", "P", "Al", "P", "Al", "P", "Al", "P", "Al", "P", "In", "In", "In", "In", "P", "P", "P", "P", "Al", "P", "Al", "P", "Al", "P", "Al", "P", "In", "In", "In", "In", "P", "P", "P", "P", "Al", "P", "Al", "P", "Al", "P", "Al", "P", "In", "In", "In", "In", "P", "P", "P", "P", "Al", "P", "Al", "P", "Al", "P", "Al", "P", "P", "P", "P", "P", "In", "In", "In", "In", "Al", "Al", "Al", "Al", "P", "P", "P", "P", "P", "P", "P", "In", "P", "In", "In", "In", "In", "Sn", "Sn", "Sn", "Sn", "Sn", "Ir", "Ir", "Ir", "Ir", "Ir", "Sn", "Sn", "Sn", "Sn", "Sn", "Sn", "Sn", "Sn", "Sn", "Sn", "Ir", "Ir", "Ir", "Ir", "Ir", "Sn", "Sn", "Sn", "Sn", "Sn", "Sn", "Sn", "Sn", "Sn", "Sn", "Ir", "Ir", "Ir", "Ir", "Ir", "Sn", "Sn", "Sn", "Sn", "Sn"], "cartesian_positions_angstrom": [[-2.931, -5.379, -16.044], [-7.027, -7.68, -16.024], [-11.018, -10.033, -16.011], [-7.018, -3.065, -15.994], [-2.898, -0.84, -15.98], [-5.666, -5.322, -15.195], [-9.696, -7.774, -15.147], [-5.618, -0.857, -15.116], [-1.598, -3.132, -14.993], [-5.666, -9.865, -14.934], [-4.274, -7.571, -14.471], [-4.243, -3.11, -14.357], [-8.348, -10.018, -14.305], [-8.303, -5.538, -14.259], [-8.278, -0.749, -14.165], [-5.57, -5.086, -12.525], [-6.06, -8.956, -12.32], [-1.612, -3.28, -12.316], [-9.873, -8.31, -12.266], [-5.193, -1.184, -12.332], [-7.776, -6.9, -11.932], [-7.786, -1.534, -11.768], [-4.116, -7.211, -11.714], [-10.08, -9.979, -10.179], [-6.116, -10.21, -10.113], [-1.969, -4.467, -10.065], [-5.927, -4.418, -10.035], [-8.041, 0.012, -10.027], [-4.154, -0.046, -10.047], [-7.923, -5.71, -9.905], [-3.982, -5.77, -9.828], [-6.037, -8.612, -8.096], [-1.992, -2.848, -8.073], [-10.017, -8.579, -8.06], [-6.007, -2.814, -8.036], [-8.018, -1.277, -8.015], [-4.009, -1.291, -8.024], [-8.015, -7.037, -7.966], [-4.013, -7.085, -7.908], [-8.024, -5.692, -6.018], [-10.03, -10.09, -6.018], [-4.012, -5.692, -6.018], [-6.018, -10.09, -6.018], [-4.012, 0.0, -6.018], [-6.018, -4.398, -6.018], [-8.024, 0.0, -6.018], [-2.006, -4.398, -6.018], [-10.03, -8.538, -4.012], [-6.018, -8.538, -4.012], [-6.018, -2.846, -4.012], [-2.006, -2.846, -4.012], [-8.024, -6.986, -4.012], [-4.012, -6.986, -4.012], [-4.012, -1.294, -4.012], [-8.024, -1.294, -4.012], [-8.024, -5.692, -2.006], [-10.03, -10.09, -2.006], [-4.012, -5.692, -2.006], [-6.018, -10.09, -2.006], [-4.012, 0.0, -2.006], [-6.018, -4.398, -2.006], [-8.024, 0.0, -2.006], [-2.006, -4.398, -2.006], [-10.03, -8.538, 0.0], [-6.018, -8.538, 0.0], [-6.018, -2.846, 0.0], [-2.006, -2.846, 0.0], [-8.024, -6.986, 0.0], [-4.012, -6.986, 0.0], [-4.012, -1.294, 0.0], [-8.024, -1.294, 0.0], [-8.024, -5.692, 2.006], [-10.03, -10.09, 2.006], [-4.012, -5.692, 2.006], [-6.018, -10.09, 2.006], [-4.012, 0.0, 2.006], [-6.018, -4.398, 2.006], [-8.024, 0.0, 2.006], [-2.006, -4.398, 2.006], [-10.03, -8.538, 4.012], [-6.018, -8.538, 4.012], [-6.018, -2.846, 4.012], [-2.006, -2.846, 4.012], [-8.024, -6.986, 4.012], [-4.012, -6.986, 4.012], [-4.012, -1.294, 4.012], [-8.024, -1.294, 4.012], [-8.024, -5.692, 6.018], [-10.03, -10.09, 6.018], [-4.012, -5.692, 6.018], [-6.018, -10.09, 6.018], [-4.012, 0.0, 6.018], [-6.018, -4.398, 6.018], [-8.024, 0.0, 6.018], [-2.006, -4.398, 6.018], [-8.053, -7.046, 7.929], [-8.032, -1.322, 7.974], [-4.0, -7.003, 8.007], [-4.005, -1.293, 8.029], [-6.013, -2.828, 7.995], [-6.02, -8.531, 8.052], [-10.045, -8.601, 8.099], [-2.011, -2.889, 8.11], [-8.045, -5.817, 9.918], [-8.003, 0.032, 9.911], [-4.001, -5.715, 10.002], [-4.046, 0.035, 10.022], [-6.006, -10.116, 10.036], [-6.052, -4.45, 9.979], [-1.968, -4.455, 10.157], [-10.044, -10.013, 10.215], [-7.968, -7.321, 11.758], [-3.965, -1.472, 11.856], [-8.183, -1.218, 11.856], [-6.154, -2.675, 11.871], [-4.176, -6.936, 12.031], [-5.932, -9.061, 12.357], [-1.968, -3.057, 12.352], [-10.17, -8.537, 12.564], [-6.403, -5.606, 12.841], [-11.632, -10.896, 13.826], [-3.542, -0.969, 14.363], [-3.442, -5.708, 14.383], [-7.412, -3.372, 14.553], [-7.439, -7.916, 14.787], [-6.037, -10.164, 14.981], [-2.112, -3.375, 15.082], [-10.004, -7.801, 15.349], [-6.113, -1.159, 15.409], [-6.04, -5.69, 15.503], [-4.605, -8.052, 16.09], [-8.994, -10.223, 16.145], [-0.841, -1.068, 16.114], [-4.706, -3.368, 16.17], [-8.784, -5.543, 16.21], [-6.159, -1.124, 18.072], [-6.196, -10.191, 17.828], [-10.158, -7.912, 18.07], [-6.121, -5.669, 18.138], [-2.146, -3.359, 17.962], [-4.796, -3.363, 18.923], [-0.826, -1.075, 18.817], [-8.843, -10.208, 18.871], [-4.82, -7.97, 18.848], [-8.821, -5.653, 18.896], [-11.516, -10.217, 19.769], [-7.472, -7.963, 19.759], [-3.465, -5.649, 19.78], [-7.5, -3.359, 19.769], [-3.462, -1.054, 19.748], [-4.822, -3.371, 21.627], [-0.809, -1.1, 21.57], [-8.85, -10.212, 21.614], [-4.818, -7.959, 21.598], [-8.839, -5.68, 21.631], [-3.497, -5.658, 22.496], [-7.495, -3.39, 22.485], [-3.496, -1.091, 22.48], [-11.486, -10.214, 22.52], [-7.521, -7.969, 22.496], [-6.154, -1.102, 23.406], [-6.146, -10.239, 23.368], [-10.179, -7.932, 23.446], [-6.178, -5.691, 23.346], [-2.161, -3.372, 23.334]]}}, {"contact_face": "(110)", "contact_strains_percent": [3.2, 2.9], "area_angstrom2": 91.3, "formula": "Al24In28Ir21P52Sn42", "electron_barrier_eV": 1.15, "hole_barrier_eV": 1.08, "interface_energy_J_per_m2": 0.84, "k_mesh": [4, 2, 1], "largest_force_eV_per_angstrom": 0.038, "relaxation_settled": true, "thickest_mixed_layer_angstrom": 0.0, "contact_atoms": 63, "contact_atoms_over_3.6_angstrom_from_the_semiconductors": 45, "structure_from_the_learned_potential": {"lattice_angstrom": [[8.024, 0.0, 0.0], [0.0, 11.384, 0.0], [4.008, -0.013, 41.701]], "species": ["Sn", "Sn", "Sn", "Sn", "Sn", "Ir", "Sn", "Ir", "Ir", "Sn", "Sn", "Ir", "Sn", "Ir", "Sn", "Sn", "Ir", "Sn", "P", "P", "In", "In", "In", "In", "P", "P", "P", "Al", "P", "Al", "P", "Al", "P", "Al", "In", "In", "In", "In", "P", "P", "P", "P", "Al", "P", "Al", "P", "Al", "P", "Al", "P", "In", "In", "In", "In", "P", "P", "P", "P", "Al", "P", "Al", "P", "Al", "P", "Al", "P", "In", "In", "In", "In", "P", "P", "P", "P", "Al", "P", "Al", "P", "Al", "P", "Al", "P", "In", "In", "In", "In", "P", "P", "P", "P", "Al", "P", "Al", "P", "Al", "P", "Al", "P", "P", "P", "P", "P", "In", "In", "In", "In", "Al", "P", "Al", "P", "Al", "P", "Al", "P", "P", "P", "In", "In", "In", "In", "P", "P", "Sn", "Ir", "Sn", "Sn", "Ir", "Sn", "Ir", "Sn", "Sn", "Ir", "Ir", "Sn", "Ir", "Sn", "Sn", "Sn", "Sn", "Sn", "Sn", "Sn", "Sn", "Sn", "Sn", "Sn", "Ir", "Ir", "Ir", "Sn", "Sn", "Sn", "Sn", "Sn", "Sn", "Ir", "Ir", "Ir", "Sn", "Sn", "Sn", "Sn", "Sn", "Sn", "Ir", "Ir", "Ir"], "cartesian_positions_angstrom": [[6.33, 7.048, -16.624], [3.711, 5.368, -16.567], [6.438, 1.421, -16.5], [3.631, 11.004, -16.501], [1.042, 9.078, -16.5], [3.657, 8.125, -16.527], [1.077, 3.362, -16.364], [6.432, 4.294, -16.396], [1.02, 0.511, -16.372], [4.833, 3.161, -14.672], [5.149, 9.154, -14.648], [7.576, 8.079, -14.49], [2.26, 7.11, -14.345], [2.53, 4.429, -14.327], [7.593, 10.947, -14.249], [2.367, 1.35, -14.189], [4.99, 0.471, -14.15], [7.796, 5.363, -14.24], [4.399, 10.362, -12.192], [3.858, 4.384, -12.183], [2.304, 8.779, -12.102], [5.725, 2.41, -12.076], [6.354, 8.469, -12.01], [1.795, 2.906, -11.906], [7.659, 4.193, -11.916], [0.214, 10.194, -11.868], [1.96, 7.017, -10.183], [3.931, 5.687, -10.176], [5.957, 6.966, -10.055], [7.952, 5.678, -10.072], [2.083, 1.296, -9.978], [4.096, 11.365, -10.013], [6.062, 1.27, -9.886], [0.072, 11.438, -9.888], [1.993, 8.466, -8.076], [5.994, 8.526, -8.034], [2.053, 2.876, -7.998], [6.023, 2.924, -7.984], [4.017, 4.465, -8.078], [3.978, 10.054, -8.03], [0.04, 4.428, -8.031], [0.006, 10.042, -7.981], [0.0, 0.0, -6.018], [6.018, 6.986, -6.018], [0.0, 5.692, -6.018], [6.018, 1.294, -6.018], [4.012, 0.0, -6.018], [2.006, 6.986, -6.018], [4.012, 5.692, -6.018], [2.006, 1.294, -6.018], [6.018, 8.538, -4.012], [6.018, 2.846, -4.012], [2.006, 8.538, -4.012], [2.006, 2.846, -4.012], [0.0, 10.09, -4.012], [0.0, 4.398, -4.012], [4.012, 10.09, -4.012], [4.012, 4.398, -4.012], [0.0, 0.0, -2.006], [6.018, 6.986, -2.006], [0.0, 5.692, -2.006], [6.018, 1.294, -2.006], [4.012, 0.0, -2.006], [2.006, 6.986, -2.006], [4.012, 5.692, -2.006], [2.006, 1.294, -2.006], [6.018, 8.538, 0.0], [6.018, 2.846, 0.0], [2.006, 8.538, 0.0], [2.006, 2.846, 0.0], [0.0, 10.09, 0.0], [0.0, 4.398, 0.0], [4.012, 10.09, 0.0], [4.012, 4.398, 0.0], [0.0, 0.0, 2.006], [6.018, 6.986, 2.006], [0.0, 5.692, 2.006], [6.018, 1.294, 2.006], [4.012, 0.0, 2.006], [2.006, 6.986, 2.006], [4.012, 5.692, 2.006], [2.006, 1.294, 2.006], [6.018, 8.538, 4.012], [6.018, 2.846, 4.012], [2.006, 8.538, 4.012], [2.006, 2.846, 4.012], [0.0, 10.09, 4.012], [0.0, 4.398, 4.012], [4.012, 10.09, 4.012], [4.012, 4.398, 4.012], [0.0, 0.0, 6.018], [6.018, 6.986, 6.018], [0.0, 5.692, 6.018], [6.018, 1.294, 6.018], [4.012, 0.0, 6.018], [2.006, 6.986, 6.018], [4.012, 5.692, 6.018], [2.006, 1.294, 6.018], [4.011, 10.038, 7.978], [4.043, 4.424, 8.029], [7.982, 10.049, 8.025], [8.021, 4.461, 8.076], [2.002, 2.92, 7.988], [6.055, 2.872, 8.001], [1.975, 8.523, 8.036], [5.998, 8.462, 8.078], [4.072, 11.431, 9.887], [2.036, 1.26, 9.886], [0.069, 11.355, 10.012], [6.082, 1.29, 9.979], [3.927, 5.671, 10.07], [1.931, 6.958, 10.053], [7.931, 5.676, 10.176], [5.96, 7.007, 10.181], [4.207, 10.182, 11.866], [3.626, 4.18, 11.907], [5.79, 2.902, 11.906], [2.321, 8.458, 12.011], [1.697, 2.395, 12.077], [6.293, 8.764, 12.106], [7.86, 4.372, 12.182], [0.366, 10.352, 12.19], [3.777, 5.346, 14.235], [0.965, 0.449, 14.145], [6.369, 1.333, 14.183], [3.571, 10.933, 14.25], [6.537, 4.408, 14.329], [6.268, 7.089, 14.346], [3.565, 8.066, 14.488], [1.134, 9.132, 14.649], [0.813, 3.138, 14.68], [5.028, 0.496, 16.369], [2.416, 4.277, 16.395], [5.086, 3.35, 16.364], [7.664, 8.11, 16.529], [5.051, 9.063, 16.498], [2.424, 1.406, 16.5], [7.64, 10.988, 16.5], [7.722, 5.355, 16.566], [2.32, 7.034, 16.622], [3.755, 5.209, 18.658], [6.36, 1.488, 18.641], [1.051, 9.087, 18.694], [6.309, 7.124, 18.714], [1.016, 3.327, 18.642], [3.679, 10.907, 18.662], [6.378, 4.28, 18.661], [1.014, 0.513, 18.659], [3.698, 8.092, 18.697], [7.751, 5.252, 20.85], [2.38, 1.477, 20.85], [5.077, 9.087, 20.851], [2.321, 7.092, 20.851], [5.005, 3.309, 20.85], [7.667, 10.94, 20.849], [2.369, 4.292, 20.851], [5.023, 0.506, 20.85], [7.714, 8.094, 20.851], [3.755, 5.209, 23.043], [6.36, 1.49, 23.056], [1.049, 9.089, 23.007], [6.309, 7.124, 22.988], [1.017, 3.328, 23.06], [3.679, 10.909, 23.038], [6.378, 4.281, 23.04], [1.012, 0.515, 23.041], [3.697, 8.092, 23.006]]}, "structure_relaxed_in_r2scan": {"lattice_angstrom": [[8.024, 0.0, 0.0], [0.0, 11.384, 0.0], [4.012, -0.007, 41.718]], "species": ["Sn", "Sn", "Sn", "Sn", "Sn", "Ir", "Sn", "Ir", "Ir", "Sn", "Sn", "Ir", "Sn", "Ir", "Sn", "Sn", "Ir", "Sn", "P", "P", "In", "In", "In", "In", "P", "P", "P", "Al", "P", "Al", "P", "Al", "P", "Al", "In", "In", "In", "In", "P", "P", "P", "P", "Al", "P", "Al", "P", "Al", "P", "Al", "P", "In", "In", "In", "In", "P", "P", "P", "P", "Al", "P", "Al", "P", "Al", "P", "Al", "P", "In", "In", "In", "In", "P", "P", "P", "P", "Al", "P", "Al", "P", "Al", "P", "Al", "P", "In", "In", "In", "In", "P", "P", "P", "P", "Al", "P", "Al", "P", "Al", "P", "Al", "P", "P", "P", "P", "P", "In", "In", "In", "In", "Al", "P", "Al", "P", "Al", "P", "Al", "P", "P", "P", "In", "In", "In", "In", "P", "P", "Sn", "Ir", "Sn", "Sn", "Ir", "Sn", "Ir", "Sn", "Sn", "Ir", "Ir", "Sn", "Ir", "Sn", "Sn", "Sn", "Sn", "Sn", "Sn", "Sn", "Sn", "Sn", "Sn", "Sn", "Ir", "Ir", "Ir", "Sn", "Sn", "Sn", "Sn", "Sn", "Sn", "Ir", "Ir", "Ir", "Sn", "Sn", "Sn", "Sn", "Sn", "Sn", "Ir", "Ir", "Ir"], "cartesian_positions_angstrom": [[6.335, 7.048, -16.638], [3.702, 5.348, -16.581], [6.441, 1.412, -16.506], [3.642, 10.987, -16.51], [1.011, 9.077, -16.503], [3.639, 8.089, -16.528], [1.082, 3.356, -16.368], [6.44, 4.306, -16.404], [1.025, 0.499, -16.375], [4.85, 3.138, -14.677], [5.116, 9.131, -14.635], [7.545, 8.056, -14.505], [2.223, 7.119, -14.362], [2.553, 4.449, -14.34], [7.58, 10.939, -14.265], [2.391, 1.346, -14.217], [5.001, 0.458, -14.165], [7.789, 5.355, -14.236], [4.415, 10.357, -12.175], [3.826, 4.404, -12.185], [2.334, 8.765, -12.079], [5.707, 2.441, -12.065], [6.355, 8.47, -12.014], [1.788, 2.892, -11.919], [7.655, 4.194, -11.913], [0.236, 10.183, -11.893], [1.966, 7.024, -10.166], [3.93, 5.683, -10.164], [5.962, 6.964, -10.055], [7.962, 5.678, -10.07], [2.072, 1.291, -9.98], [4.084, 11.359, -10.004], [6.048, 1.265, -9.893], [0.059, 11.425, -9.907], [1.991, 8.471, -8.068], [5.998, 8.525, -8.039], [2.048, 2.871, -8.001], [6.023, 2.92, -7.987], [4.016, 4.455, -8.072], [3.98, 10.048, -8.022], [0.035, 4.423, -8.03], [0.003, 10.046, -7.984], [0.0, 0.0, -6.018], [6.018, 6.986, -6.018], [0.0, 5.692, -6.018], [6.018, 1.294, -6.018], [4.012, 0.0, -6.018], [2.006, 6.986, -6.018], [4.012, 5.692, -6.018], [2.006, 1.294, -6.018], [6.018, 8.538, -4.012], [6.018, 2.846, -4.012], [2.006, 8.538, -4.012], [2.006, 2.846, -4.012], [0.0, 10.09, -4.012], [0.0, 4.398, -4.012], [4.012, 10.09, -4.012], [4.012, 4.398, -4.012], [0.0, 0.0, -2.006], [6.018, 6.986, -2.006], [0.0, 5.692, -2.006], [6.018, 1.294, -2.006], [4.012, 0.0, -2.006], [2.006, 6.986, -2.006], [4.012, 5.692, -2.006], [2.006, 1.294, -2.006], [6.018, 8.538, 0.0], [6.018, 2.846, 0.0], [2.006, 8.538, 0.0], [2.006, 2.846, 0.0], [0.0, 10.09, 0.0], [0.0, 4.398, 0.0], [4.012, 10.09, 0.0], [4.012, 4.398, 0.0], [0.0, 0.0, 2.006], [6.018, 6.986, 2.006], [0.0, 5.692, 2.006], [6.018, 1.294, 2.006], [4.012, 0.0, 2.006], [2.006, 6.986, 2.006], [4.012, 5.692, 2.006], [2.006, 1.294, 2.006], [6.018, 8.538, 4.012], [6.018, 2.846, 4.012], [2.006, 8.538, 4.012], [2.006, 2.846, 4.012], [0.0, 10.09, 4.012], [0.0, 4.398, 4.012], [4.012, 10.09, 4.012], [4.012, 4.398, 4.012], [0.0, 0.0, 6.018], [6.018, 6.986, 6.018], [0.0, 5.692, 6.018], [6.018, 1.294, 6.018], [4.012, 0.0, 6.018], [2.006, 6.986, 6.018], [4.012, 5.692, 6.018], [2.006, 1.294, 6.018], [4.011, 10.042, 7.981], [4.043, 4.42, 8.028], [7.988, 10.045, 8.019], [8.023, 4.452, 8.07], [2.007, 2.918, 7.987], [6.055, 2.869, 8.002], [1.982, 8.523, 8.039], [5.998, 8.468, 8.069], [4.064, 11.419, 9.904], [2.029, 1.258, 9.889], [0.065, 11.352, 10.002], [6.077, 1.284, 9.978], [3.943, 5.672, 10.068], [1.943, 6.957, 10.051], [7.935, 5.676, 10.162], [5.97, 7.017, 10.163], [4.24, 10.172, 11.887], [3.634, 4.185, 11.907], [5.791, 2.886, 11.916], [2.335, 8.46, 12.01], [1.688, 2.431, 12.062], [6.338, 8.756, 12.076], [7.832, 4.394, 12.181], [0.394, 10.347, 12.171], [3.773, 5.343, 14.23], [0.982, 0.443, 14.158], [6.397, 1.332, 14.209], [3.562, 10.926, 14.26], [6.561, 4.435, 14.336], [6.231, 7.105, 14.357], [3.532, 8.044, 14.499], [1.101, 9.116, 14.63], [0.833, 3.123, 14.674], [5.034, 0.487, 16.368], [2.426, 4.293, 16.399], [5.09, 3.345, 16.363], [7.648, 8.077, 16.524], [5.021, 9.064, 16.497], [2.427, 1.4, 16.5], [7.651, 10.975, 16.504], [7.712, 5.337, 16.574], [2.322, 7.037, 16.633], [3.748, 5.202, 18.665], [6.347, 1.482, 18.637], [1.024, 9.081, 18.69], [6.31, 7.11, 18.718], [1.031, 3.317, 18.641], [3.687, 10.904, 18.662], [6.377, 4.267, 18.686], [1.013, 0.509, 18.657], [3.682, 8.086, 18.731], [7.745, 5.267, 20.855], [2.365, 1.463, 20.854], [5.084, 9.092, 20.855], [2.314, 7.062, 20.856], [5.001, 3.294, 20.855], [7.672, 10.938, 20.855], [2.378, 4.262, 20.855], [5.015, 0.514, 20.855], [7.706, 8.088, 20.856], [3.749, 5.204, 23.045], [6.348, 1.484, 23.072], [1.025, 9.084, 23.02], [6.311, 7.113, 22.994], [1.032, 3.32, 23.071], [3.688, 10.907, 23.049], [6.378, 4.269, 23.025], [1.014, 0.513, 23.054], [3.683, 8.088, 22.981]]}}], "notes_on_the_results": {"notes": ["the search could add or remove atoms at the chemical potentials given, as if from a reservoir, and the interface energy includes what that gained; had the two crystals been their only source, with pure elements left over or the alloy's proportions shifted, the same cells would give 0.93 J/m², or less if those elements reacted in turn"]}, "run_times": ["structure search with the learned potential PET-MAD, 2 runs (165 to 167 atoms): 556 to 613 s each on 16 vCPUs (AMD EPYC).", "r²SCAN relaxation in our DFT code, 2 runs (165 to 167 atoms): 184 to 323 s each on 16 vCPUs (AMD EPYC, Intel Xeon).", "r²SCAN single point in our DFT code (165 atoms): 1,144 s on 16 vCPUs (Intel Xeon).", "r²SCAN single point in our DFT code (167 atoms): 139 s on 16 vCPUs (AMD EPYC)."]}